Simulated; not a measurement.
{"fragment": "SiF2CH3", "formula": "SiCH3F2", "face": "ZrSi₂(021)", "about": "Part of a network of reactions for the thermal atomic layer deposition of ZrSi2 on itself. The slab was cut from the crystal at rev-vdW-DF2's lattice (a = 3.698, b = 14.789, c = 3.674 Å), and is 8.9 Å thick, with its lowest 56% of atoms held and Si outermost. In rev-vdW-DF2 it had the lowest surface energy, by only 2.8%, of 36 endings of 9 low-index faces that aren't polar, each in its smallest cell, at chemical potentials midway between those of the film's equilibria with its two neighbouring solids. In rev-vdW-DF2's tests of this slab with Cl, CO and an adatom, a finer k-mesh than the energies' moved an energy of adsorption by up to 0.02 eV (1.3%), a wider cell (where the site was the same) by 0.03 eV (2.3%), and more held layers by 0.10 eV (7.1%), where the percentages are of those energies' mean size. By rev-vdW-DF2's static energies this ending would take up more Si even at the film's Si-poor limit, so a lone fragment here binds to a face that would probably be partly covered.", "method": "Plane-wave PAW DFT. rev-vdW-DF2 made the structures and vibrations, from starts that learned potentials proposed, and r²SCAN+rVV10, optB88-vdW and RPBE are single points on those structures. optB88-vdW is close kin to rev-vdW-DF2, so their agreement shows little, and RPBE has no dispersion, so it binds large fragments too weakly. A star marks what is adsorbed. Each fragment is alone in its cell on a clean face, where a film that grows is crowded and rough. Energies are electronic, with no zero-point energy unless they say so. The slab is Zr18Si36, with its lowest 30 atoms held, in a cell of 0.92 nm² by 25 Å, with a dipole correction. Its k-mesh is 2×2 shifted for structures and 3×3 for energies, which are extrapolated from a Gaussian smearing of 0.2 eV. Each energy had a search for lower electronic states. rev-vdW-DF2's also tested for a magnet, and the other methods have spin only where it found one. Free molecules and solids were relaxed in rev-vdW-DF2 too, in cells and meshes of their own, and each method has one cutoff for them and the slab. Atoms count as bonded within 1.22 times the sum of their covalent radii plus 0.1 Å, and hollows of different stacking aren't told apart. Wavenumbers are with the slab held still, so by the reduced mass the stretch of a bond to one of its atoms is too low, by up to about half where that atom is much the lighter.", "search": "The learned potential PET-MAD relaxed 112 starts, which were made by docking it at random sites. It then tried 64 changes to the lowest. Another learned potential relaxed 144 more starts. DFT relaxed 4 of the proposed structures.", "known_errors": ["Against 9 binding energies of H, O and small molecules on Ru, Rh and Ir, derived from measurements, the mean absolute error was 0.33 eV (29% of the mean size) in rev-vdW-DF2, 0.49 (43%) in r²SCAN+rVV10, 0.33 (29%) in optB88-vdW and 0.29 (25%) in RPBE. In rev-vdW-DF2, all of them were too strong. RPBE's error is mostly that of NH₃ and two alkanes, which it binds too weakly or not at all. In rev-vdW-DF2, 7 differences between them of over 0.2 eV (0.61 on average) were 25% off, and 100% had the right sign. So rev-vdW-DF2 missed our pass mark (0.2 eV and 25%, with differences under 50% off and 85% right in sign). Trends between faces are barely tested. No measured case had a halogen, a precursor or a large ligand, or was on Mo or a compound.", "A random 75 early fragments were searched again, about three times as hard and from another seed. In rev-vdW-DF2 that found a state over 0.1 eV lower (3% of a mean formation energy) in 6 of them, by at most 0.8 eV. The larger ones among them had had about 50 to 65 starts on PET-MAD, where later ones have 112."], "first_starts_that_became_something_else_on_PET-MAD": {"SiFCH3* + F*": 7, "CH3* + SiF2*": 1}, "formation_energy_eV": {"reaction": "CH4(g) + SiH4(g) + 2 HF(g) → SiF2CH3* + 3.5 H2(g)", "rev-vdW-DF2": -3.35, "r²SCAN+rVV10": -3.61, "optB88-vdW": -3.49, "RPBE": -2.36, "range": "1.25 eV, 39% of their mean size (0.26 eV without RPBE)", "signs": "agree"}, "in_rev-vdW-DF2": {"bonded": "Si to 1 Si and 1 Zr; F to 1 Zr", "bonds_to_the_slab_Å": {"Si5–Si(s)": [2.33], "Si5–Zr(s)": [3.37], "F7–Zr(s)": [2.5]}, "own_bonds_Å": {"C1–H2": 1.1, "C1–H3": 1.1, "C1–H4": 1.1, "C1–Si5": 1.85, "Si5–F6": 1.61, "Si5–F7": 1.66}, "bader_charge_e": -0.28, "bader_charges_e": {"C1": -0.76, "H2": 0.03, "H3": 0.04, "H4": 0.04, "Si5": 2.12, "F6": -0.86, "F7": -0.89}, "work_function_eV": {"clean": 4.95, "with_it": 4.61}, "d_band_centre_of_the_bonded_atoms_when_clean_eV": 1.31, "largest_move_of_a_slab_atom_Å": 0.22, "wavenumbers_cm-1": "42 65 74 134 143 161 177 230 286 371 656 727 767 770 858 1240 1389 1398 2940 3021 3025", "poses_and_their_eV_above_it_on_the_structures_mesh": [["Si to 1 Si and 1 Zr; F to 1 Zr", 0.0], ["Si to 1 Si", 0.19]], "structure_Å": "C1 0.00 0.00 2.80; H2 0.93 -0.56 2.99; H3 0.27 0.98 2.37; H4 -0.52 0.15 3.76; Si5 -1.10 -0.93 1.63; F6 -1.62 -2.26 2.39; F7 -2.48 -0.03 1.44; Zr(s) -2.81 0.22 -1.03; Si(s) -0.46 -1.36 -0.56"}, "run_times": ["a search for a fragment's poses with the learned potential PET-MAD (61 atoms): 267 s on 16 vCPUs (AMD EPYC).", "relaxations with a learned potential, and not DFT (61 atoms): 7 s on one shared H100.", "rev-vdW-DF2 relaxation of a slab, 5 runs (54 to 61 atoms): 18 to 169 s each on 16 vCPUs (AMD EPYC, Intel Xeon).", "rev-vdW-DF2 single point on a slab, with a search for lower electronic states, 3 runs (54 to 61 atoms): 11 to 293 s each on 16 vCPUs (AMD EPYC).", "r²SCAN+rVV10 single point on a slab, with a search for lower electronic states, 2 runs (54 to 61 atoms): 67 to 105 s each on 16 vCPUs (AMD EPYC, Intel Xeon).", "optB88-vdW single point on a slab, with a search for lower electronic states, 2 runs (54 to 61 atoms): 49 to 50 s each on 16 vCPUs (Intel Xeon).", "RPBE single point on a slab, with a search for lower electronic states, 2 runs (54 to 61 atoms): 16 to 21 s each on 16 vCPUs (AMD EPYC, Intel Xeon).", "rev-vdW-DF2 force constants of an adsorbate by finite differences in the DFT code, 2 runs (61 atoms): 166 to 187 s each on 16 vCPUs (AMD EPYC, Intel Xeon)."]}